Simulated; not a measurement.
{"formula": "Bi4(P2Se6)3", "space_group": "P-1", "property": "point defect", "of": {"defect": "Se vacancy", "site": ["Se", "2i", 0.1725, 0.7771, 0.3009]}, "method": {"name": "HSE06 supercell at one k-point, with the atoms held where r²SCAN+rVV10 left them after a search in PBEsol, and corrected for its size", "program": "VASP 6.6.1, with our DFT code for the band gap and the permittivities, and pydefect 0.10.1 for the correction", "known_error": "Seven anion vacancies' levels were 0.5 eV from measured ones on average."}, "notes": ["The remaining notes are on the crystal's structure and ground state.", "Without spin–orbit coupling, the gap in r²SCAN+rVV10 of a compound of Pb, Bi or Po can be far wider than the real one, as it is in PbTe and Bi₂Te₃.", "With spin–orbit coupling a gap in r²SCAN+rVV10 is usually too narrow, so it needn't be nearer the real one than the gap without."], "caution": "Some of these results are doubtful; see the notes after them.", "values": {"host_band_gap_eV": 2.04, "stable_charges": [0], "further_charges_may_be_stable": true, "transition_levels": []}, "structure": {"cell": {"a": 6.796, "b": 12.261, "c": 17.899, "alpha": 93.81, "beta": 90.43, "gamma": 91.58}, "sites": [["Bi", "2i", 0.0211, 0.1001, 0.1128], ["Bi", "2i", 0.0664, 0.4673, 0.8108], ["Bi", "2i", 0.4317, 0.9721, 0.3103], ["Bi", "2i", 0.4704, 0.6053, 0.6158], ["P", "2i", 0.0525, 0.1647, 0.7716], ["P", "2i", 0.0611, 0.4894, 0.4423], ["P", "2i", 0.0732, 0.8248, 0.113], ["P", "2i", 0.4278, 0.4131, 0.1512], ["P", "2i", 0.4308, 0.0792, 0.4872], ["P", "2i", 0.4523, 0.7468, 0.8197], ["Se", "2i", 0.1168, 0.9888, 0.7494], ["Se", "2i", 0.1203, 0.3179, 0.4193], ["Se", "2i", 0.1432, 0.6553, 0.0835], ["Se", "2i", 0.155, 0.3782, 0.0861], ["Se", "2i", 0.1593, 0.4362, 0.6271], ["Se", "2i", 0.1725, 0.7771, 0.3009], ["Se", "2i", 0.1651, 0.0294, 0.4216], ["Se", "2i", 0.1677, 0.1043, 0.9519], ["Se", "2i", 0.1986, 0.7008, 0.7463], ["Se", "2i", 0.3009, 0.1887, 0.244], ["Se", "2i", 0.3144, 0.2706, 0.779], ["Se", "2i", 0.3273, 0.9396, 0.114], ["Se", "2i", 0.3344, 0.5949, 0.446], ["Se", "2i", 0.3514, 0.8501, 0.5869], ["Se", "2i", 0.3552, 0.5102, 0.9203], ["Se", "2i", 0.3643, 0.1668, 0.5938], ["Se", "2i", 0.3753, 0.5095, 0.258], ["Se", "2i", 0.3886, 0.8322, 0.9267]], "relaxed_in": "r²SCAN+rVV10", "starting_structure": "a measured one from the Crystallography Open Database"}, "ground_state": {"method": "r²SCAN+rVV10", "program": "our DFT code", "energy_above_hull_meV_per_atom": 0, "magnetic_order": "none"}, "notes_on_the_results": {"notes": ["Charges from +2 to −2 were calculated, in a supercell of 112 atoms whose images lie 13.6 Å apart. There, at one mean-value k-point, away from Γ, VASP relaxed nine defect structures with PBEsol, and then, with r²SCAN+rVV10, the best at each charge that the defect held. A relaxation stops, often at its first step in the second functional, once it is predicted to gain under 4 meV more in the first or 8 meV in the second, and that gain is counted. One that runs out of steps may have up to 50 meV left. The size correction (after Kumagai and Oba) uses a static permittivity of 22 to 40 by axis. Of three sites it is on the one that is lowest at a charge of 0, by 0.06 and 0.14 eV in PBEsol. Its other charges were started only there, and on another site its levels may differ. Of the 18 sites that Se has, only three were calculated.", "VASP then ran HSE06 on one of the defect's structures and on the perfect cell, with the atoms held. Those are the states that were stable in r²SCAN or might become so, and the hybrid hasn't tested any other charge. The valence-band top is the perfect cell's highest level, moved by r²SCAN's step from its k-point to the true top, and the gap of 2.0 eV is HSE06's by our DFT code. These values leave out spin–orbit coupling, which narrows the ground state's gap by 0.39 eV.", "The defect seems to be neutral at every Fermi level, with no level found in the gap. No positive state was found to be stable in the gap. No negative state was found to be stable in the gap.", "Counting from the valence-band top, the study from r²SCAN+rVV10's energies, in the same gap, has no level in the gap.", "At a charge of 0, its nearest P (at first 2.16 Å away) moves about 0.35 Å inwards.", "The study in r²SCAN has these doubts, which the hybrid hasn't tested. A separate search, for the crystal's doping limits, found this defect lower, with a formation energy at the valence-band top of −0.22 eV at a charge of +2, 2.25 eV at −1 and 4.04 eV at −2, though perhaps on another site. So a stable charge or a level may be missing or wrong here.", "Another form of this crystal is 1 meV per atom lower, so this one may be unstable to a distortion that this supercell can't hold.", "The remaining notes are on the crystal's structure and ground state.", "The ground state's band edges weren't searched for again with spin–orbit coupling, so its gap with that may be too wide."]}, "run_times": {"this_property": ["Our DFT code, r²SCAN single point, 2 runs (56 atoms): 22 s (6 k-points) and 65 s (30 k-points) on 16 vCPUs (AMD EPYC).", "Our DFT code, r²SCAN single point with band energies, 4 runs (56 atoms): from 45 s (18 k-points, bands at 4 k-points) to 2.5 min (6 k-points, bands at 70 k-points) on 16 vCPUs (AMD EPYC), summing to 6.3 min.", "Our DFT code, HSE06 single point with band energies (56 atoms, 4 k-points, bands at 3 k-points): 31 min on 32 vCPUs (AMD EPYC).", "Our DFT code, r²SCAN DFPT Γ-point phonons, permittivity and Born charges with their ground state (56 atoms, 12 k-points, further k-points of its own for the field's response): 33 min on 16 vCPUs (AMD EPYC).", "pydefect, finite-size charge corrections, 7 runs: 2 to 4 s each on 4 vCPUs (AMD EPYC), summing to 17 s.", "Its runs, timed or not, include those on the perfect crystal, and the semilocal search for the defect's structures."]}}